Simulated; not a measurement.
{"formula": "Sr2Ag3Al4Si", "space_group": "P-4m2", "property": "plasma frequency and Fermi velocity", "method": {"name": "r²SCAN", "program": "The DFT code and BoltzTraP2 26.3.1", "known_error": "In our tests on 28 metals, its plasma frequencies missed the measured ones by 13% in the median and were mostly too high, most of all in the magnets Fe and FeSn, at 1.7 and 2.6 times the measured."}, "notes": ["BoltzTraP2 interpolated the bands from 252 irreducible k-points. The sums over the Fermi surface are at 300 K, without spin–orbit coupling. The plasma frequency is Drude's, unscreened. All electrons are taken to have one mean free path λ, which isn't calculated. Correlations that make electrons heavier are left out."], "structure": {"cell": {"a": 4.365, "c": 11.263}, "sites": [["Sr", "2g", 0, 0.5, 0.2478], ["Ag", "1a", 0, 0, 0], ["Ag", "2g", 0, 0.5, 0.6361], ["Al", "1c", 0.5, 0.5, 0.5], ["Al", "1d", 0, 0, 0.5], ["Al", "2g", 0, 0.5, 0.8695], ["Si", "1b", 0.5, 0.5, 0]], "relaxed_in": "r²SCAN", "starting_structure": "a calculated one from the Alexandria database"}, "values": {"plasma_frequency_eV": 4.78, "rms_fermi_velocity_1e5_m_per_s": 6.68, "resistivity_times_mean_free_path_1e-16_ohm_m2": 15.2, "lowest_plasma_frequency_eV": 3.36, "highest_plasma_frequency_eV": 5.35, "resistivity_times_mean_free_path_along_best_axis_1e-16_ohm_m2": 12.3, "resistivity_times_mean_free_path_along_worst_axis_1e-16_ohm_m2": 29.0}, "ground_state": {"method": "r²SCAN", "program": "dft", "energy_above_hull_meV_per_atom": 88, "magnetic_order": "none"}, "notes_on_the_results": {"notes": ["The plasma frequency is 5.35 eV in the ab plane and 3.36 along c, with a root mean square of 4.78. On their own k-mesh, these sums have 0.42 states per eV and atom at the Fermi level.", "The resistivity times λ is 12.3 × 10⁻¹⁶ Ω m² in the ab plane and 29.0 along c, with a harmonic mean of 15.2."]}, "run_times": {"this_property": ["r²SCAN single point with band energies (10 atoms, 200 k-points, bands at 45 k-points): 18 s on 4 vCPUs (AMD EPYC).", "r²SCAN single point with band energies, 4 runs (10 atoms, 200 k-points): from 14 s (bands at 105 k-points) to 29 s (bands at 320 k-points) on 16 vCPUs, summing to 82 s.", "BoltzTraP2, band interpolation and Boltzmann transport, 3 runs (10 atoms, 6 bands): from 5 s (45 irreducible k-points) to 7 s (252 irreducible k-points) on 4 vCPUs (AMD EPYC), summing to 19 s.", "Together these used 24 vCPU-minutes."]}}